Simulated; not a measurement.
{"formula": "Y2MnGe4O12", "space_group": "Cmme", "property": "band gap", "method": {"name": "HSE06, without phonons or spin–orbit coupling", "program": "dft", "known_error": "In our tests on eight chalcogenides of divalent manganese, HSE06 missed the measured gap by 0.3 eV on average, and was about 1 eV too narrow in the one oxide."}, "notes": ["Excitations within a partly filled d shell can absorb light far below this gap.", "Coordinates of k are in the reciprocal axes of the conventional cell.", "The remaining notes are on the crystal's structure and ground state.", "r²SCAN+U can choose the wrong magnetic order, or give one to a crystal that really has none."], "caution": "The crystal's structure or ground state is in some doubt; see the notes after the results.", "structure": {"cell": {"a": 13.959, "b": 14.108, "c": 4.985}, "sites": [["Y", "4a", 0.25, 0, 0], ["Y", "4e", 0.25, 0.25, 0], ["Mn", "4c", 0, 0, 0], ["Ge", "16o", 0.1126, 0.1345, 0.4934], ["O", "8m", 0, 0.1323, 0.6619], ["O", "8n", 0.1242, 0.25, 0.3319], ["O", "16o", 0.1149, 0.0529, 0.2372], ["O", "16o", 0.1966, 0.1328, 0.7493]], "relaxed_in": "r²SCAN+U (U = 1.7 eV on Mn)", "starting_structure": "a calculated one from the Materials Project"}, "values": {"band_gap_eV": 3.37, "gap_type": "indirect", "valence_top_at": "zone-boundary point k = (0, 1, 0)", "conduction_bottom_at": "Γ", "least_direct_gap_eV": 3.4, "least_direct_gap_at": "Γ", "sizes_of_the_largest_moments_within_atomic_spheres_μB": {"Mn": 4.24}}, "ground_state": {"method": "r²SCAN+U", "program": "dft", "energy_above_hull_meV_per_atom": 6, "band_gap_eV": 2.36, "magnetic_order": "antiferromagnetic", "kind_of_order_is_decided_in_this_method": false}, "notes_on_the_results": {"notes": ["The remaining notes are on the crystal's structure and ground state.", "The magnetic order is undecided, since the lowest states are too close to rank with confidence.", "The gap depends on the order: in r²SCAN+U and on the same k-points, another state, with a net moment of 5.0 μB per formula unit, has a gap that is 0.06 eV narrower."]}, "run_times": {"this_property": ["HSE06 single point with band energies (38 atoms, 24 k-points, bands at 3 k-points, spin-polarised): 80 s on 32 vCPUs (AMD EPYC)."]}}